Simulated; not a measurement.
{"formula": "Mg3MnN4", "space_group": "Pmn2_1", "property": "orbital make-up of the electronic states", "method": {"name": "r²SCAN, with Löwdin's projections of the states", "program": "our DFT code", "known_error": "In our tests on 61 crystals, our DFT code and VASP agreed within 0.05 eV on a centre and 1 point on a share nine times in ten, but another choice of orbitals often changes a share by 10 to 60% of itself, and typically moves a centre by 0.1 eV, or by 0.3 for an early metal's d and 0.7 for a metal's p."}, "notes": ["Our DFT code projects the states on free atoms' orbitals, made orthogonal by Löwdin's method, and our own script averages over energy, so counts and shares are approximate.", "A shell's centre is the mean energy of the middle 80% of its filled states, over all its element's atoms, and its marks are the means around their 10% and 90% points. Its count includes its share of the bonds, so a formally empty shell has one too.", "What a shell has below the lowest energy that is counted, as in the 2s bands of N, O and F, is left out, so its count can be short.", "Energies are from the Fermi level, and states are counted down to −12 eV. A shell may have gaps between its marks, so its centre is a mean and needn't be a level. Weight in a distant band can pull a mark far out, and the centre too.", "Densities of states are of both spins, and are converged to about 5%, except beside narrow peaks and in dips. Those at the Fermi level are averaged over about 0.1 eV, so beside a steep edge they take in its tail.", "The rest of the states lies in shells that aren't named, such as most elements' outer s, or in no orbital, as between the atoms. Most metals' empty p shells aren't projected on, so their neighbours' counts and shares take in part of that weight.", "The remaining notes are on the crystal's structure and ground state.", "r²SCAN can give a metal moments that are too large, or that the real one lacks, and can choose the wrong order."], "caution": "The crystal's structure or ground state is in some doubt; see the notes after the results.", "values": {"filled_shells": {"Mn 3d": {"electrons_per_atom": 5.0, "centre_eV": -4.46, "lower_mark_eV": -5.5, "upper_mark_eV": -1.6}, "N 2p": {"electrons_per_atom": 4.5, "centre_eV": -3.23, "lower_mark_eV": -5.2, "upper_mark_eV": -1.4}}, "states_at_the_fermi_level_per_eV_per_atom": 0.35, "mean_states_per_eV_per_atom_in_ranges_from_the_fermi_level": {"−1.5 to 0 eV": 0.26, "−0.3 to 0 eV": 0.32, "0 to 0.3 eV": 0.33, "0 to 1.5 eV": 0.17}, "shares_at_the_fermi_level_percent": {"N 2p": 52, "Mn 3d": 41, "the rest": 7}, "states_at_the_fermi_level_per_eV_per_atom_of_its_element": {"Mn 3d": 1.16, "N 2p": 0.37}}, "structure": {"cell": {"a": 6.526, "b": 5.679, "c": 5.161}, "sites": [["Mg", "2a", 0, 0.1509, 0], ["Mg", "4b", 0.2468, 0.3283, 0.4987], ["Mn", "2a", 0, 0.825, 0.4902], ["N", "2a", 0, 0.1156, 0.593], ["N", "2a", 0, 0.8205, 0.1586], ["N", "4b", 0.2215, 0.6819, 0.5949]], "relaxed_in": "r²SCAN", "starting_structure": "a calculated one from the Alexandria database"}, "ground_state": {"method": "r²SCAN", "program": "our DFT code", "energy_above_hull_meV_per_atom": 137, "magnetic_order": "ferromagnetic"}, "notes_on_the_results": {"notes": ["Within 1.5 eV of the Fermi level the density of states, per eV and atom and averaged over about 0.1 eV, is highest (0.78) at −1.30 eV. It stays above half of that from −2.12 to −1.18 eV, which reaches beyond those 1.5 eV. Unaveraged, it is under 0.002, as in a gap or a very light band, from about +0.57 to +1.07 eV.", "The remaining notes are on the crystal's structure and ground state.", "Without a U, r²SCAN may turn an insulating nitride with moments into a metal: in our tests HSE06 opened a gap of over 0.3 eV in 12 of 40 such metals."]}, "run_times": {"this_property": ["Our DFT code, r²SCAN single point with density of states (16 atoms, 252 k-points, 1,560-point k-mesh for the density of states, spin-polarised): 77 s on 16 vCPUs (AMD EPYC)."]}}